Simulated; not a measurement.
{"formula": "Sr2Bi3", "space_group": "Pnna", "property": "Bader charges", "method": {"name": "r²SCAN+rVV10, with Bader's analysis of the density", "program": "our DFT code", "known_error": "In our tests on over 100 crystals, our DFT code's and VASP's mean charges of an element differed by 0.01 e in the median, and by about 0.3 e at most, in perchlorates, where our DFT code's match a calculation with all the electrons."}, "notes": ["Sites are numbered by element in the order of the structure's list, and are given only where an element's atoms differ by 0.05 e or more.", "A Bader charge is not an oxidation state: in a salt it's usually smaller, and in an alloy it also counts how the atoms share the space.", "Our own script averages the atoms' charges, and gives any maximum of the density on a bond between two like atoms of a non-metal or metalloid to those atoms.", "Electrons between the atoms, as in an electride, count as an atom's unless the density has a maximum there.", "The values leave out spin–orbit coupling."], "values": {"mean_charges_e": {"Sr": 1.38, "Bi": -0.92}, "charges_of_unlike_sites_e": {"Bi1": -1.16, "Bi2": -0.8}, "mean_basin_volumes_Å3": {"Sr": 21.4, "Bi": 44.1}}, "structure": {"cell": {"a": 15.586, "b": 6.802, "c": 6.612}, "sites": [["Sr", "4c", 0.25, 0, 0.06], ["Sr", "4d", 0.0005, 0.25, 0.25], ["Bi", "4d", 0.4278, 0.25, 0.25], ["Bi", "8e", 0.1547, 0.0623, 0.5787]], "relaxed_in": "r²SCAN+rVV10", "starting_structure": "a measured one from the Crystallography Open Database"}, "ground_state": {"method": "r²SCAN+rVV10", "program": "our DFT code", "energy_above_hull_meV_per_atom": 0, "magnetic_order": "none"}, "notes_on_the_results": {"notes": ["The remaining notes are on the crystal's structure and ground state.", "An estimate puts this formula's other structure higher. It rests on a stored DFT result in our DFT code's r²SCAN, shifted by a fit to the scale of our DFT code's r²SCAN+rVV10. Only the shift depends on a structure that a learned potential relaxed."]}, "run_times": {"this_property": ["Our DFT code, r²SCAN+rVV10 single point with Bader charges (20 atoms, 144 k-points): 40 s on 16 vCPUs (Intel Xeon)."]}}